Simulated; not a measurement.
{"property": "migration barrier, by several methods", "host": "Al2O3", "host_structure": "θ-phase", "defect": "interstitial Li", "charge": 1, "unpaired_electrons": 0, "definition": "The highest point of the lowest path that was found on which the guest can travel without end in at least one direction, counted from the defect's lowest form (a form is a relaxed local minimum), at a fixed charge and spin. As for diffusion in equilibrium, the path needn't pass through that form, though a guest that starts there has to get out of it first. The guest may take a host atom's site while that atom stays beside it (within 3.3 Å for the lowest form, unless the path has a lower one, and about 4.7 Å on the way, or 0.3 Å more in the larger cell). It leaves out the energy to form the defect, and any trapping at others. That path is r²SCAN's, for travel along [0 1 0]. Only this charge was tried. It needn't be the stable one at a given Fermi level.", "in_every_method": "The structures are r²SCAN's, in fixed supercells on the host's r²SCAN lattice, and the other methods' values are at those. A method shares the doubts of those that it builds on. There is no zero-point, thermal or spin–orbit term, and the two functionals have no added dispersion term. The values are for supercells with no spin polarisation, and a state with opposite moments on two parts of the defect can be lower. A charged cell has a uniform background, and no correction, which would nearly cancel in a barrier.", "check_against_measurements": "The only measured barriers of interstitials in oxides were of H, Li and He in TiO₂, SnO₂ and In₂O₃. The methods agreed far better with each other than with those. The search can miss a lower form or path, which no later method would mend, and a measured barrier can include trapping or be along a harder direction.", "methods": [{"method": "r²SCAN", "program": "dft", "how": "Plane-wave PAW DFT, on the host's r²SCAN lattice, with the supercell fixed and all atoms free. Forms were relaxed from many starts and joined by climbing-image elastic bands, in r²SCAN at 420 eV, in 100 sites with one mean-value k-point. The search then went on from its low forms and hops in 240 sites with the Γ point. In all it took 96 relaxations and 51 bands in r²SCAN. r²SCAN's barrier is from single points on the deciding structures, at 520 eV with one mean-value k-point. Those runs were made earlier, and aren't among the times below.", "known_error": "It missed 5 measured barriers in oxides by 0.42 eV on average (at worst 1.16 too low).", "barrier_eV": 0.38}, {"method": "HSE06", "program": "dft", "how": "r²SCAN's value, plus the change from r²SCAN to HSE06 in self-consistent single points, in 100 sites at 520 eV with one mean-value k-point.", "known_error": "It missed 5 measured barriers in oxides by 0.44 eV on average (at worst 1.17 too low).", "barrier_eV": 0.37}, {"method": "RPA+ on r²SCAN's orbitals", "program": "dft", "how": "r²SCAN's value, plus the change from r²SCAN to exact exchange with random-phase correlation and a local short-range correction, evaluated once on r²SCAN's orbitals. That is for the whole cell of 100 sites at 500 eV, without the cores' correlation, at the one k-point (½, ½, 0).", "known_error": "It missed 5 measured barriers in oxides by 0.47 eV on average (at worst 1.16 too low). Another k-point moved its change by up to 0.24 eV in a test with a small gap, and by 0.03 or less in four others.", "barrier_eV": 0.39, "each_run_with_its_scf": ["23.5 minutes on 32 vCPUs, with 18 GiB", "18.7 minutes on 32 vCPUs, with 18 GiB"]}, {"method": "RPA+ on HSE06's orbitals", "program": "dft", "how": "HSE06's value, plus the change from HSE06 to exact exchange with random-phase correlation and a local short-range correction, evaluated once on HSE06's orbitals. That is for the whole cell of 100 sites at 500 eV, without the cores' correlation, at the one k-point (½, ½, 0).", "known_error": "It missed 5 measured barriers in oxides by 0.47 eV on average (at worst 1.16 too low). Other k-points moved its change by up to 0.05 eV in five hops in Si and Ge.", "barrier_eV": 0.39, "each_run_with_its_scf": ["32.0 minutes on 32 vCPUs, with 27 GiB", "30.0 minutes on 32 vCPUs, with 27 GiB"]}, {"method": "CCSD(T) embedded in RPA+", "program": "dft", "how": "The value in RPA+ on HSE06's orbitals, plus the change when coupled cluster with singles, doubles and perturbative triples replaces it for 50 electrons on and around 1 Li, 6 O and 5 Al, in the same cell and at the same k-point. It keeps about 8 to 11 virtual natural orbitals for each occupied one, with an MP2 correction for more. The rest of the crystal stays in RPA+.", "known_error": "It missed 5 measured barriers in oxides by 0.46 eV on average (at worst 1.13 too low). A larger region or more virtual orbitals moved it by up to 0.03 eV in five simple closed-shell hops.", "barrier_eV": 0.39, "each_run_with_its_scf_and_rpa": ["69.0 minutes on 32 vCPUs, with 34 GiB", "77.4 minutes on 32 vCPUs, with 34 GiB"]}], "warnings_in_those_runs": {"correlation_precision": "With these settings, the correlated method runs partly below double precision."}, "structures": {"about": "r²SCAN's places in the smaller cell, in Å, of the atoms near the change, at the minimum and then at the saddle, where like atoms are paired by nearness. The saddle needn't lie beside the minimum, so the arrows needn't show a single hop, and an atom's periodic image may be nearer to the guest than the place that is shown. A star marks CCSD(T)'s region.", "unit_cell_ang": [[11.807, 0.0, 0.0], [0.0, 2.909, 0.0], [-1.365, 0.0, 5.451]], "supercell_ang": [[4.539, -7.273, 5.451], [-4.539, -7.273, -5.451], [2.729, 0.0, -10.903]], "atoms": ["Li* 0.00 0.00 0.00 → -0.26 -0.73 -0.10", "O* 1.04 -1.41 -0.46 → 1.20 -1.49 -0.45", "O* -1.60 0.00 0.61 → -1.61 0.03 0.61", "O* 1.04 1.41 -0.46 → 1.01 1.38 -0.48", "O* -0.55 0.00 -2.18 → -0.56 -0.07 -2.13", "Al* -2.04 0.00 -1.13 → -2.08 0.06 -1.13", "Al* 1.43 0.00 -1.76 → 1.42 0.00 -1.71", "Al* 1.49 -1.50 1.26 → 1.56 -1.50 1.30", "Al* 1.49 1.50 1.26 → 1.42 1.45 1.22", "O* -1.46 -2.89 0.66 → -1.45 -2.83 0.63", "O* 0.09 -1.43 2.38 → 0.09 -1.41 2.35", "Al* -1.80 -1.47 1.82 → -1.84 -1.45 1.85", "O 0.09 1.43 2.38 → 0.07 1.44 2.40", "O 2.36 0.00 1.52 → 2.38 0.01 1.53", "Al -1.85 -2.92 -1.05 → -1.89 -2.91 -1.06", "Al -1.80 1.47 1.81 → -1.79 1.49 1.80", "O -2.84 -1.51 -1.36 → -2.85 -1.47 -1.36", "O -0.52 -2.88 -2.25 → -0.52 -2.89 -2.23", "Al 1.31 -2.91 -1.62 → 1.34 -2.95 -1.64"]}, "run_times": ["r²SCAN single point, in the DFT code, 2 runs (101 atoms): 9 s each on 16 vCPUs (AMD EPYC).", "HSE06 single point, in the DFT code, 2 runs (101 atoms): 27 s each on 16 vCPUs (AMD EPYC).", "RPA+ single point, in the DFT code, 4 runs (101 atoms): 1,122 to 1,922 s each on 32 vCPUs (Intel Xeon).", "CCSD(T) within RPA+ single point, in the DFT code, 2 runs (101 atoms): 4,144 to 4,646 s each on 32 vCPUs (Intel Xeon)."]}